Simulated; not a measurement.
{"formula": "ScVO4", "space_group": "I4_1/amd", "property": "band gap's change with temperature", "method": {"name": "the non-adiabatic theory of Allen, Heine and Cardona, with r²SCAN's electrons and harmonic phonons from displaced atoms in a supercell", "program": "VASP 6.6.1, with our DFT code for the Born charges and the electronic permittivity; UPET 0.3.1 for the learned potentials; phonopy 4.13.0 to test the phonons; and our own scripts for the force constants, the longest polar waves and Fröhlich's estimate", "known_error": "In our tests on tetrahedral group IV, III–V and II–VI semiconductors, 12 slopes near 300 K were typically 12% off measurement, mostly too gentle, and 15 zero-point shifts 40% off (most against the values in Miglio et al., arXiv:2011.12765), mostly too large in size, but other crystals may err far more: in LiH the method missed nearly all of the gap's measured fall from 0 to 300 K."}, "notes": ["The phonons were calculated in one supercell, of 48 atoms and with one wave vector for its electrons, and interpolated to a mesh of 14×14×14, with a correction for longer polar waves.", "A broadening of the levels by 20 meV leaves the polar phonons' part of the slope unsure by about 20%, and usually too steep.", "Each shift, and each change of the cell, is from the static crystal, whose atoms are at rest. A band edge's shift is positive upward in energy. The edges' wave vectors are the ground state's, and a real or warm crystal may order its valleys otherwise. Excitons, spin–orbit coupling and the phonons' anharmonicity are left out.", "Fröhlich's binding, αħω, is what the field of the polar phonons alone would give a carrier at its band edge, and is only for comparison. Its mass is the square of the mean of √m over directions and over the edge's bands, a polar phonon's energy from the edge.", "The remaining notes are on the crystal's structure and ground state.", "In our tests on thirteen oxides of pentavalent V, the gap in r²SCAN was from 13% narrower than the measured one to 30% wider, and more often wider."], "caution": "Some of these results are doubtful; see the notes after them.", "structure": {"origin_choice": 2, "cell": {"a": 6.78, "c": 6.118}, "sites": [["Sc", "4a", 0, 0.75, 0.125], ["V", "4b", 0, 0.25, 0.375], ["O", "16h", 0, 0.0571, 0.197]], "relaxed_in": "r²SCAN", "starting_structure": "a measured one from the Crystallography Open Database"}, "values": {"slope_at_300_K_meV_per_K": null, "zero_point_shift_meV": null, "shift_at_300_K_meV": null}, "ground_state": {"method": "r²SCAN", "program": "our DFT code", "energy_above_hull_meV_per_atom": 0, "band_gap_eV": 3.02, "magnetic_order": "none"}, "notes_on_the_results": {"notes": ["No value is given.", "In r²SCAN a phonon branch is imaginary or nearly so between the wave vectors that were calculated.", "Either the crystal is close to a distortion or the interpolation fails, and harmonic averages can't be trusted.", "The run's numbers follow all the same, and may be far off.", "At a fixed lattice, zero-point motion moves the valence edge (at Γ) by +275 meV and the conduction edge (at Γ) by −167, and so the gap by −441.", "At 300 K these are +330, −171 and −501 meV.", "For comparison, the long-range field of polar phonons alone would bind a hole by 305 meV (α = 4.2, with ⟨√m⟩² = 3.9 electron masses), and an electron by 166 meV (α = 2.2, with ⟨√m⟩² = 1.1 electron masses).", "That is Fröhlich's αħω, with ε∞ = 4.7, ε₀ = 16.2 and a mean polar phonon of 74 meV.", "The phonons' mean energy is 50 meV.", "The atoms' root mean square displacements along one axis at 0 and 300 K are, in pm: O 6.1 and 10.2; Sc 4.3 and 8.2; V 3.7 and 7.5.", "The crystal distorts, or has imaginary modes at rest or under a slight strain, in the learned potential PET-OMAD, which relaxes the structure in place of DFT.", "The thermal expansion is left out, since in the learned potential PET-MAD, which relaxes the structure in place of DFT, the crystal's phonons, averaged over its pulls and pushes, have an imaginary mode of 61i cm⁻¹.", "It may be unstable, or turn so under a slight strain, but a potential can also invent such a mode.", "Without the expansion there are no totals.", "At a fixed lattice, the gap changes by −0.415 meV/K near 300 K.", "None of these shifts is settled.", "Halving that mesh moves the shifts at 0 and 300 K by 4 and 4 meV, and the slope by 0.00 meV/K.", "Some phonons come out imaginary or next to zero from the interpolation, and the imaginary ones are left out.", "In VASP's runs for the vibrations, the gap between the wave vectors of the ground state's edges is 3.00 eV before any shift."]}, "run_times": {"this_property": ["Our DFT code, r²SCAN single point (12 atoms, 4×4×4 k-mesh): 5 s on 4 vCPUs (Intel Xeon).", "Our DFT code, r²SCAN DFPT permittivity and Born charges with their ground state (12 atoms, 4×4×4 k-mesh): 1.7 min on 4 vCPUs (Intel Xeon).", "The learned potential PET-OMAD, relaxation, and quasi-harmonic phonons in supercells (12-atom unit cell): 77 s on 4 vCPUs (Intel Xeon).", "The learned potential PET-MAD, relaxation, and quasi-harmonic phonons in supercells (12-atom unit cell): 84 s on 4 vCPUs (Intel Xeon)."]}}